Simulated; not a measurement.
{"formula": "C11H17N3O4S", "space_group": "P-1", "property": "refractive index and optical absorption", "method": {"name": "r²SCAN+rVV10 by independent particles, moved to HSE06's gap, without excitons, local fields, phonons or spin–orbit coupling", "program": "dft", "known_error": "In our tests on three crystals of molecules or rare-gas atoms the refractive index was 6 to 9% too high, partly because their relaxed cells are denser than the measured ones."}, "notes": ["Local fields, which are strong in a molecule or a molecular ion, would lower the index most along its bonds, and can halve the birefringence, though they hardly changed a carbonate's.", "The onsets rest on HSE06's gap, which is too narrow in such crystals, and leave out excitons, which lower a real edge and so take back much of that error, or reverse it. In our two tests, that gap lay 0.3 and 0.4 eV above the measured edge of absorption.", "Coordinates of k are in the reciprocal axes of the conventional cell.", "The remaining notes are on the crystal's structure and ground state.", "In a crystal of molecules, the gap in r²SCAN+rVV10 was typically 35 to 45% narrower than by G₀W₀ in our tests."], "values": {"refractive_index_at_long_wavelengths": 1.8, "electronic_permittivity": 3.3, "refractive_index_at_589_nm": 1.89, "refractive_index_at_589_nm_by_polarisation": {"at 26° from a": 1.57, "at 42° from b": 1.84, "at 49° from b": 2.27}, "birefringence_at_long_wavelengths": 0.526, "birefringence_at_589_nm": 0.699, "abbe_number": 10, "onset_of_direct_absorption_at_1_per_μm_eV": 3.45, "onset_above_band_gap_eV": 0.03, "onset_of_direct_absorption_at_10_per_μm_eV": 3.48, "direct_absorption_at_589_nm_per_μm": 0, "efficiency_of_an_ideal_solar_cell_0.5_μm_thick_by_direct_absorption_percent": 1.5}, "structure": {"cell": {"a": 7.193, "b": 9.528, "c": 10.816, "alpha": 73.64, "beta": 72.39, "gamma": 70.26}, "sites": [["C", "2i", 0.0352, 0.1132, 0.2546], ["C", "2i", 0.0553, 0.2312, 0.5616], ["C", "2i", 0.142, 0.1787, 0.1255], ["C", "2i", 0.1584, 0.3259, 0.1048], ["C", "2i", 0.2267, 0.6063, 0.0647], ["C", "2i", 0.2275, 0.0959, 0.0239], ["C", "2i", 0.2683, 0.389, 0.9843], ["C", "2i", 0.3327, 0.1603, 0.9026], ["C", "2i", 0.3564, 0.306, 0.8824], ["C", "2i", 0.3678, 0.4877, 0.681], ["C", "2i", 0.3906, 0.9453, 0.8127], ["H", "2i", 0.0574, 0.8113, 0.6766], ["H", "2i", 0.0614, 0.6338, 0.0961], ["H", "2i", 0.115, 0.5619, 0.3967], ["H", "2i", 0.0934, 0.3864, 0.1856], ["H", "2i", 0.1816, 0.0057, 0.5429], ["H", "2i", 0.2069, 0.716, 0.3002], ["H", "2i", 0.2099, 0.9831, 0.042], ["H", "2i", 0.2293, 0.952, 0.8387], ["H", "2i", 0.4842, 0.8082, 0.5019], ["H", "2i", 0.2731, 0.7108, 0.0269], ["H", "2i", 0.2829, 0.5802, 0.7339], ["H", "2i", 0.2959, 0.5387, 0.1474], ["H", "2i", 0.2663, 0.453, 0.645], ["H", "2i", 0.3993, 0.8556, 0.3778], ["H", "2i", 0.4655, 0.8633, 0.8883], ["H", "2i", 0.4635, 0.9116, 0.7175], ["H", "2i", 0.4834, 0.5241, 0.5983], ["O", "2i", 0.3007, 0.5274, 0.9576], ["O", "2i", 0.3563, 0.845, 0.4734], ["O", "2i", 0.4175, 0.0917, 0.797], ["O", "2i", 0.4743, 0.3598, 0.7654], ["N", "2i", 0.0481, 0.9701, 0.2848], ["N", "2i", 0.0715, 0.0807, 0.5987], ["N", "2i", 0.0938, 0.6766, 0.3673], ["S", "2i", 0.2243, 0.2951, 0.4273]], "relaxed_in": "r²SCAN+rVV10", "starting_structure": "a measured one from the Crystallography Open Database"}, "ground_state": {"method": "r²SCAN+rVV10", "program": "dft", "energy_above_hull_meV_per_atom": 241, "magnetic_order": "none"}, "notes_on_the_results": {"notes": ["Every transition is moved up by 0.76 eV, which makes the least direct gap 3.45 eV, as in HSE06. The band gap in HSE06 is 3.41 eV, and without phonons nothing is absorbed between the two.", "The transition across r²SCAN+rVV10's least direct gap, at the zone-boundary point k = (0.5, 0.5, 0.5), is forbidden or nearly so: its Kane energy 2|p|²/m is under 0.01 eV. The first transition at that point whose mean Kane energy is 1 eV or more lies 0.05 eV higher. But absorption is strong just above that gap, so the transition across the least direct gap doesn't describe the edge.", "Some polarisation reaches 1 per μm at 3.45 eV, and at 3.90 eV all of them do, a spread of 0.46 eV. The first polarisation lies at 57° from b and the last at 23° from a, 53° apart.", "Up to 10 eV, the mean ε₂, smoothed by 0.1 eV, has peaks of 7.1 at 3.6 eV, 0.59 at 4.8 eV and 2.5 at 5.9 eV.", "The mean indices, the absorption, its onsets and the efficiency are from n and k averaged over the three principal polarisations, whose permittivities are the eigenvalues of the complex tensor. The electronic permittivity is the mean of those eigenvalues in the static limit, and so needn't be the mean index squared.", "The remaining notes are on the crystal's structure and ground state.", "Its volume ends 6% smaller than in the measured structure from which it began. The calculation leaves out thermal and zero-point expansion."]}, "run_times": {"this_property": ["HSE06 single point with band energies (72 atoms, 18 k-points, bands at 6 k-points): 90 s on 32 vCPUs (Intel Xeon).", "r²SCAN+rVV10 single point with independent-particle optics (72 atoms, 36 k-points, 270 bands, k·p interpolation between the k-points): 37 s on 16 vCPUs (AMD EPYC).", "r²SCAN+rVV10 single point with independent-particle optics (72 atoms, 36 k-points, 1 k-point for the optics, 98 empty bands): 38 s on 16 vCPUs (AMD EPYC).", "Together these used 68 vCPU-minutes."]}}